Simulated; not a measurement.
{"material": "amorphous Al₇₅Hf₁₀Zr₁₀La₅ oxide", "nominal_atomic_percent": {"Al": 28.85, "Hf": 3.85, "La": 1.92, "O": 61.54, "Zr": 3.85}, "how_its_cells_were_made": "The learned potential PET-MAD-S 1.6 cooled 6 melts of about 103 atoms (starting temperature 3000 to 3300 K) at 66 to 73 K/ps, with its pressure corrected to DFT's, to 45% of their starting temperature, and then to 300 K in a few ps. VASP, in r²SCAN+rVV10 without spin, then relaxed each glass's atoms and volume at 0 K. Springs kept the hot anions from pairing. So fast a quench leaves more disorder than a real glass has, and the composition may really crystallise or unmix.", "cells": 6, "density": {"method": "The volume that VASP's r²SCAN+rVV10 gave after the learned potential's quench.", "known_error": "It was 4% from the measured density (root mean square) in 45 oxide glasses and dense films.", "g_per_cm3": 4.41}, "thermal_conductivity": {"method": "Calculated by the harmonic theory of Allen and Feldman, in r²SCAN+rVV10 without spin, by our plane-wave PAW DFT code. That relaxed each cell's atoms again at its volume, to 0.003 eV/Å, and found its force constants by perturbation theory, at 500 eV and Γ. They were interpolated to 4×4×4 wavevectors, with the long-ranged forces of the Born charges. A mode's diffusivity sums its couplings to the others by the heat flux, and we gave that sum's delta function a Gaussian's standard deviation of 1.3 to 1.4 meV, which is four spacings of the lower half of the modes. The modes have Bose–Einstein statistics, and the structure is frozen at every temperature. Anharmonicity, the long free paths of sound waves, any electrons' heat and a film's interfaces are left out.", "known_error": "It usually reads low, and it failed its check on films. For about 55 bulk oxide glasses at room temperature, it gave a median 0.8 of the measured value, and 0.65 to 1.1 for eight in ten. About a quarter of those were measured as diffusivities, which we multiplied by our own heat capacities. For 19 oxide and nitride films the median was 0.8 too, but that range was 0.5 to 1.6, and it predicted the changes between one laboratory's films no better than assuming none. In–Zn and In–Ga–Zn oxides read 0.45 to 0.75, and no oxide of Hf or Zr could be checked. Other temperatures are nearly unchecked, and the cold values can be much lower still, as Si₃N₄'s was at 100 K.", "numerical_tests": "In tests on three to fourteen oxide cells each, other k-points, a higher cutoff or HSE06 moved the value at 300 K by under 2%. Twice the atoms moved Al₂O₃'s by 2%, and SiO₂'s by −1 ± 8%. VASP's force constants, with our own sum, agreed within 3% in two cells.", "at_300_k_w_per_m_k": 1.09, "its_standard_error_over_the_cells": 0.02, "by_cell_at_300_k_w_per_m_k": {"1": 1.18, "2": 1.1, "3": 1.02, "4": 1.07, "5": 1.08, "6": 1.12}, "thermal_diffusivity_at_300_k_mm2_per_s": 0.451, "by_temperature_w_per_m_k": {"100 K": 0.434, "150 K": 0.671, "200 K": 0.856, "250 K": 0.994, "300 K": 1.09, "400 K": 1.23, "500 K": 1.3, "600 K": 1.35}}, "minimum_thermal_conductivity": {"method": "Cahill and Pohl's formula, for comparison, with the speeds of sound from Voigt's averages of VASP's r²SCAN+rVV10 elastic constants. For those a learned potential proposed how the ions follow a strain.", "known_error": "For about 75 oxides and nitrides, the value at 300 K was a median 1.0 times the measured one, and 0.7 to 1.6 for eight in ten. Such cells' Young's moduli average about a fifth under the measured ones, so the speeds are probably a tenth low.", "longitudinal_and_transverse_speeds_km_per_s": [6.59, 3.51], "at_300_k_w_per_m_k": 1.2, "at_high_temperature_w_per_m_k": 1.5}, "thermodynamics": {"method": "Our harmonic sums over the same r²SCAN+rVV10 modes of our DFT code, at constant volume.", "known_error": "They weren't checked against measurements. They leave out anharmonicity, expansion, the glass transition and the configurational entropy.", "heat_capacity_j_per_g_k": {"100 K": 0.179, "150 K": 0.299, "200 K": 0.402, "250 K": 0.485, "300 K": 0.55, "400 K": 0.637, "500 K": 0.69, "600 K": 0.722}, "vibrational_entropy_at_300_k_j_per_k_and_mole_of_atoms": 15.2, "zero_point_energy_mev_per_atom": 83.8}, "vibrations": {"method": "Our sums over the same harmonic r²SCAN+rVV10 modes and Allen–Feldman diffusivities of our DFT code, with the cells pooled. A participation ratio is 1 where all atoms share a mode's energy equally.", "known_error": "They weren't checked against measurements. In four cells of various glasses, VASP's wavenumbers agreed within about 5 cm⁻¹ (root mean square). So small a cell describes the lowest band poorly, and overstates a localised mode's participation ratio.", "columns": ["per cent of the modes", "their mean diffusivity in mm²/s", "per cent of the conductivity at 300 K", "their mean participation ratio at Γ", "per cent of the infrared intensity at Γ, by the Born charges of every cell"], "by_wavenumber_per_cm": {"0 to 100": [4.6, 0.773, 11.4, 0.14, 0.6], "100 to 200": [12.5, 0.518, 20.2, 0.33, 3.5], "200 to 300": [14.9, 0.5, 21.5, 0.46, 7.7], "300 to 400": [14.6, 0.458, 17.4, 0.47, 11.3], "400 to 500": [13.0, 0.415, 12.2, 0.43, 15.8], "500 to 600": [12.0, 0.355, 8.1, 0.38, 18.1], "600 to 700": [10.2, 0.282, 4.4, 0.32, 17.8], "700 to 800": [8.6, 0.273, 2.9, 0.26, 13.6], "800 to 900": [6.4, 0.245, 1.5, 0.18, 7.4], "900 to 1000": [3.0, 0.161, 0.4, 0.08, 3.6], "1000 to 1100": [0.3, 0.063, 0.0, 0.02, 0.6]}}, "dielectric_response": {"method": "Perturbation theory in r²SCAN+rVV10 by our DFT code, on a shifted 2×2×2 mesh, with the ions' part from the harmonic modes at Γ. One soft mode can dominate that part in a cell, so these are medians over every cell.", "known_error": "These weren't themselves checked against measurements. In 356 oxide cells both constants were a median 2% above those of a method in VASP, whose static constant erred by about 25% against measured oxides. That one was 1.6 to 1.8 times too high for five of nine films with much La or Zr, and only 0.4 to 0.6 of the four highest measured constants, those of Nb₂O₅, SrTa₂O₆, LaLuO₃ and a bismuth borate.", "electronic_dielectric_constant": 3.27, "static_dielectric_constant": 11.5, "mean_born_charges_e": {"Al": 2.82, "Hf": 4.66, "La": 4.02, "O": -2.03, "Zr": 4.59}}, "run_times": ["r²SCAN+rVV10 relaxation, perturbation theory with a field and Allen–Feldman sums in our DFT code, 6 runs (99 to 104 atoms): 408 to 516 s each on 16 vCPUs (AMD EPYC)."]}